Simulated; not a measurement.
{"formula": "MnPdTe6", "space_group": "R-3", "property": "orbital make-up of the electronic states", "method": {"name": "r²SCAN+rVV10, with Löwdin's projections of the states", "program": "our DFT code", "known_error": "In our tests on 61 crystals, our DFT code and VASP agreed within 0.05 eV on a centre and 1 point on a share nine times in ten, but another choice of orbitals often changes a share by 10 to 60% of itself, and typically moves a centre by 0.1 eV, or by 0.3 for an early metal's d and 0.7 for a metal's p."}, "notes": ["Our DFT code projects the states on free atoms' orbitals, made orthogonal by Löwdin's method, and our own script averages over energy, so counts and shares are approximate.", "A shell's centre is the mean energy of the middle 80% of its filled states, over all its element's atoms, and its marks are the means around their 10% and 90% points. Its count includes its share of the bonds, so a formally empty shell has one too.", "Energies are from the Fermi level, and states are counted down to −12 eV, or −17 for Te 5s and Te 5p. A shell may have gaps between its marks, so its centre is a mean and needn't be a level. Weight in a distant band can pull a mark far out, and the centre too.", "Densities of states are of both spins, and are converged to about 5%, except beside narrow peaks and in dips. Those at the Fermi level are averaged over about 0.1 eV, so beside a steep edge they take in its tail.", "The rest of the states lies in shells that aren't named, such as most elements' outer s, or in no orbital, as between the atoms. Most metals' empty p shells aren't projected on, so their neighbours' counts and shares take in part of that weight.", "These states are calculated without spin–orbit coupling, which would split Te 5p.", "The remaining notes are on the crystal's structure and ground state.", "r²SCAN+rVV10 can give a metal moments that are too large, or that the real one lacks, and can choose the wrong order."], "structure": {"cell": {"a": 6.713, "c": 15.794}, "sites": [["Mn", "3a", 0, 0, 0], ["Pd", "3b", 0, 0, 0.5], ["Te", "18f", 0.0062, 0.3101, 0.7488]], "relaxed_in": "r²SCAN+rVV10", "starting_structure": "a calculated one from the Alexandria database"}, "values": {"filled_shells": {"Mn 3d": {"electrons_per_atom": 5.7, "centre_eV": -3.03, "lower_mark_eV": -4.7, "upper_mark_eV": -1.1}, "Pd 4d": {"electrons_per_atom": 9.2, "centre_eV": -3.8, "lower_mark_eV": -5.4, "upper_mark_eV": -2.2}, "Te 5s": {"electrons_per_atom": 1.9, "centre_eV": -11.5, "lower_mark_eV": -12.9, "upper_mark_eV": -7.1}, "Te 5p": {"electrons_per_atom": 4.1, "centre_eV": -3.2, "lower_mark_eV": -5.8, "upper_mark_eV": -0.8}}, "states_at_the_fermi_level_per_eV_per_atom": 0.46, "mean_states_per_eV_per_atom_in_ranges_from_the_fermi_level": {"−1.5 to 0 eV": 0.58, "−0.3 to 0 eV": 0.54, "0 to 0.3 eV": 0.47, "0 to 1.5 eV": 0.65}, "shares_at_the_fermi_level_percent": {"Te 5p": 72, "Mn 3d": 14, "Pd 4d": 6, "Te 5s": 3, "the rest": 4}, "states_at_the_fermi_level_per_eV_per_atom_of_its_element": {"Mn 3d": 0.51, "Pd 4d": 0.24, "Te 5s": 0.021, "Te 5p": 0.44}}, "ground_state": {"method": "r²SCAN+rVV10", "program": "our DFT code", "energy_above_hull_meV_per_atom": 124, "magnetic_order": "ferromagnetic"}, "notes_on_the_results": {"notes": ["Within 1.5 eV of the Fermi level the density of states, per eV and atom and averaged over about 0.1 eV, is highest (0.86) at +1.00 eV. Within 1.5 eV of the Fermi level it is lowest (0.44) at +0.10 eV."]}, "run_times": {"this_property": ["Our DFT code, r²SCAN+rVV10 single point with density of states (8 atoms, 7×7×7 k-mesh, 12×12×12 k-mesh for the density of states, spin-polarised): 2.5 min on 16 vCPUs (Intel Xeon)."]}}